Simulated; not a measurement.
{"material": "amorphous SiO₂/largely crystalline HfO₂ with an oxide layer of Gd, at 3.6×10¹⁴ cations/cm²", "family": "thinner and thicker dipole layers between amorphous silica and largely crystalline hafnia", "design": {"dopant": "Gd", "codopant": null, "share": 50, "cations": 4}, "added_cations_1e14_per_cm2": {"Gd": 3.63}, "method": "Learned potentials made this structure. NEP89 quenched the two films, and PET-MAD relaxed them, and then, with every mass set to 25 u, melted the middle of the stack at 5000 K, held it at 3200 K for 4.5 ps, cooled it to 1400 K in 9 ps and then to 100 K, and relaxed it. r²SCAN in VASP at 420 eV (PAW, Γ point, dipole correction) then relaxed it for up to 12 steps, towards 0.12 eV/Å. Atoms tagged 0 stayed where the potentials put them, and those tagged 2 moved as one body. A threshold shift is the vacuum step of a blank, which is the same stack with a layer of HfO₂, less this stack's. The learned potential is poor for open 4f shells, so it melted Y in place of Gd, and only the DFT relaxation tells the two apart. There Gd is trivalent, with its 4f electrons held in the core, so their levels are left out of the gap. Our DFT code has no PAW file of Eu, Gd or Yb with 4f in the core, so VASP calculated these cells. The undoped ones are our DFT code's. The blank's layer has as many cations as this one. What HSE06 adds to the blank is taken from a blank with eight. No cell was tested for whether bonds still join the silica to the hafnia.", "check_against_measurements": "At this dose the method failed its check. With La, Al and Y, mean shifts from the blank were 0.165 V off, where predicting no shift gives 0.166, though the three came out in the measured order. From the stack with no layer, which wasn't the check's zero, they were 0.05 V off. The measured values were interpolated or scaled from other doses, and the other elements and quantities are unchecked at this one. Measured with Gd alone, in other stacks: about −0.35 V from a cap of unknown dose, though +0.11 V without the gate's silicon overlayer (Caraveo-Frescas et al., Applied Physics Letters, 2012).", "limits": "There is no silicon channel, gate metal or fixed charge, and the layer was put at the interface by hand. The potentials have no explicit long-range electrostatics. PET-MAD's energies favour large dipoles more than r²SCAN's do, so it probably exaggerates differences between layers. The slab's free faces can set its gap. The melt's height is fixed by an assumed volume for each oxide, which the added thickness mostly repeats.", "note": "This is one small glass. Its step scatters from glass to glass by 0.6 to 1.2 V, depending on the layer, so only the mean of many is a prediction. A state's shares are of its weight inside VASP's PAW spheres, and another division would give other shares.", "zero_of_the_shifts": "The blank only adds HfO₂ to HfO₂, which should shift nothing, yet its vacuum step lies 0.21 ± 0.05 V from that of the stack with no layer, for an unknown cause. So the zero of these shifts is unsure by about that much, and those from the blank were mostly more negative than the measured ones.", "threshold_shift_of_all_cells_V": {"mean": -0.266, "standard_error": 0.08, "cells": 127, "mean_from_the_stack_with_no_layer": -0.051}, "r2SCAN": {"vacuum_step_hafnia_less_silica_eV": -0.769, "slab_gap_eV": 4.315, "highest_filled_state_shares": {"O": 0.93, "Si": 0.0, "Hf": 0.07, "Gd": 0.0}, "lowest_empty_state_shares": {"O": 0.18, "Si": 0.01, "Hf": 0.58, "Gd": 0.23}, "threshold_shift_V": 0.109, "largest_force_left_eV_per_angstrom": 0.179, "dopants": {"Gd": {"effective_coordination_number": 4.64, "oxygen_bond_angstrom": 2.273, "share_of_its_oxygens_on_Si": 0.47, "share_of_its_oxygens_on_Hf": 0.67}}, "Si_O_Si_bridges": 43, "oxygens_on_one_Si": 10, "O_O_bonds": 0}, "structure_from_the_learned_potentials": {"cell_angstrom": [10.5, 10.5, 28.0], "elements": "O O Si O O Si O O O O Si Si O Si O O Si Si Si O Si O O O Si Si O O O O Si Si O O O O Si O O O O O Si O Si Si O Si O O O O Si O O O O O O O O Si O Si Si Si O O Si O O O O O Hf O O O O O O Hf Hf Hf Hf O Hf Hf O O O O O O O Hf O Hf O O O O O O Hf O Hf Hf O O Hf O Hf O O O O O Hf Hf Hf O O Hf O O O Hf O O O Hf Hf O O Hf O O O O Hf Hf O O O Gd Gd Gd O Gd O O O O", "tags": "1001110011011110011100101001010001101000000101000011000101100111111101012112212121111221111122222121122112221122212211111111222211122122121122221111111111", "positions_angstrom": [[9.59, 6.287, 13.929], [4.109, 6.675, 7.499], [1.584, 4.051, 8.023], [8.867, 1.334, 14.043], [5.402, 3.239, 9.86], [0.153, 6.895, 12.772], [2.352, 7.379, 5.746], [8.678, 5.124, 7.64], [3.21, 2.17, 10.216], [8.17, 3.714, 9.556], [1.629, 8.667, 6.467], [5.714, 9.186, 13.584], [9.588, 7.856, 11.906], [1.474, 9.19, 9.514], [4.409, 8.809, 12.605], [1.655, 8.47, 8.093], [7.398, 9.168, 8.556], [9.246, 9.145, 10.989], [7.951, 0.783, 12.769], [0.983, 3.119, 11.989], [3.836, 0.393, 6.324], [2.869, 3.189, 7.554], [7.528, 2.056, 11.884], [0.127, 3.354, 7.858], [1.57, 4.401, 11.218], [7.943, 5.652, 6.276], [7.91, 9.407, 5.456], [9.196, 10.47, 12.0], [6.96, 10.434, 7.635], [10.43, 9.264, 9.932], [5.672, 6.67, 7.919], [6.789, 10.482, 6.014], [5.194, 10.15, 5.774], [1.867, 0.247, 9.324], [2.405, 8.551, 10.693], [5.534, 3.272, 6.681], [9.528, 0.317, 15.251], [0.074, 8.82, 5.979], [6.182, 8.06, 8.615], [6.534, 6.389, 6.588], [7.602, 4.289, 5.403], [2.514, 9.981, 6.072], [3.943, 3.288, 6.325], [4.242, 10.335, 10.452], [9.007, 8.393, 6.181], [3.346, 9.57, 11.606], [3.984, 0.674, 7.93], [2.973, 6.073, 6.493], [8.116, 2.613, 7.306], [3.692, 1.853, 5.57], [0.599, 0.382, 14.99], [1.5, 4.418, 9.602], [9.042, 3.619, 8.154], [3.614, 4.779, 5.671], [7.008, 1.477, 5.37], [0.763, 5.694, 11.831], [8.846, 6.849, 5.628], [6.761, 4.576, 11.489], [6.973, 3.485, 13.957], [8.65, 8.45, 7.78], [5.913, 5.393, 8.887], [3.393, 0.778, 9.424], [9.232, 1.023, 16.703], [6.534, 3.252, 12.467], [4.193, 3.196, 10.971], [6.648, 4.296, 9.872], [4.936, 9.416, 14.991], [3.223, 4.432, 11.455], [7.038, 2.917, 6.14], [7.872, 9.32, 10.114], [1.665, 5.462, 7.244], [4.966, 2.777, 12.346], [0.528, 5.967, 22.624], [6.8, 2.424, 18.83], [2.855, 4.28, 18.541], [8.168, 7.708, 20.615], [5.448, 0.713, 20.81], [6.749, 7.974, 13.631], [8.212, 2.456, 22.569], [9.301, 5.962, 19.01], [0.523, 2.467, 22.629], [5.326, 2.373, 17.411], [2.879, 7.69, 18.517], [8.158, 7.562, 14.986], [0.033, 2.638, 17.072], [0.521, 9.47, 22.63], [6.92, 4.208, 22.196], [5.683, 5.975, 16.496], [7.276, 5.782, 15.323], [4.169, 6.007, 15.013], [6.541, 0.78, 16.9], [4.08, 5.848, 18.877], [8.168, 4.206, 20.611], [8.212, 9.453, 22.575], [5.447, 4.213, 20.806], [1.67, 7.718, 22.201], [0.198, 0.715, 20.813], [2.668, 0.43, 18.511], [2.918, 7.724, 20.614], [2.392, 0.05, 12.443], [3.829, 3.872, 16.766], [8.168, 0.705, 20.617], [5.447, 7.716, 20.808], [9.345, 2.516, 18.845], [5.373, 9.535, 17.112], [0.196, 7.718, 20.814], [4.332, 2.464, 21.096], [6.919, 7.708, 22.199], [6.725, 7.933, 16.557], [6.824, 6.075, 18.365], [1.668, 0.718, 22.204], [8.217, 5.952, 22.57], [9.583, 2.462, 21.098], [6.783, 9.449, 18.603], [5.771, 2.461, 22.624], [2.964, 9.469, 22.574], [1.291, 4.289, 17.22], [1.521, 1.987, 18.158], [0.146, 6.025, 17.409], [8.03, 7.797, 18.432], [7.822, 4.261, 18.495], [8.789, 9.447, 15.012], [9.282, 7.406, 16.822], [8.005, 0.66, 18.468], [2.919, 4.216, 20.61], [2.969, 5.968, 22.565], [2.966, 2.471, 22.572], [9.585, 5.962, 21.097], [1.389, 7.632, 13.459], [1.625, 6.571, 16.058], [4.135, 7.796, 16.942], [9.581, 9.465, 21.101], [6.917, 0.708, 22.201], [4.161, 9.412, 18.986], [5.775, 5.962, 22.62], [4.336, 5.965, 21.092], [1.539, 6.182, 18.819], [0.197, 4.213, 20.812], [4.046, 2.555, 19.001], [1.728, 9.26, 18.061], [1.673, 4.215, 22.199], [4.331, 9.465, 21.099], [5.77, 9.461, 22.627], [2.918, 0.722, 20.617], [9.24, 9.508, 18.967], [8.78, 4.261, 14.675], [0.758, 1.274, 13.01], [3.046, 7.901, 14.86], [0.36, 3.231, 15.048], [2.406, 4.654, 15.278], [6.392, 4.041, 16.955], [3.999, 0.683, 17.051], [6.6, 10.477, 13.095], [9.231, 4.354, 16.919]]}, "structure_after_r2SCAN": {"cell_angstrom": [10.5, 10.5, 28.0], "elements": "O O Si O O Si O O O O Si Si O Si O O Si Si Si O Si O O O Si Si O O O O Si Si O O O O Si O O O O O Si O Si Si O Si O O O O Si O O O O O O O O Si O Si Si Si O O Si O O O O O Hf O O O O O O Hf Hf Hf Hf O Hf Hf O O O O O O O Hf O Hf O O O O O O Hf O Hf Hf O O Hf O Hf O O O O O Hf Hf Hf O O Hf O O O Hf O O O Hf Hf O O Hf O O O O Hf Hf O O O Gd Gd Gd O Gd O O O O", "tags": "1001110011011110011100101001010001101000000101000011000101100111111101012112212121111221111122222121122112221122212211111111222211122122121122221111111111", "positions_angstrom": [[9.685, 6.165, 13.745], [4.109, 6.675, 7.499], [1.584, 4.051, 8.023], [8.849, 1.287, 13.994], [5.48, 3.187, 9.801], [0.205, 6.925, 12.649], [2.352, 7.379, 5.746], [8.678, 5.124, 7.64], [3.217, 2.21, 10.165], [8.199, 3.738, 9.566], [1.629, 8.667, 6.467], [5.794, 9.072, 13.43], [9.563, 7.857, 11.852], [1.476, 9.212, 9.501], [4.461, 8.729, 12.479], [1.655, 8.47, 8.093], [7.398, 9.168, 8.556], [9.252, 9.158, 10.95], [7.959, 0.758, 12.696], [1.354, 3.36, 12.241], [3.836, 0.393, 6.324], [2.869, 3.189, 7.554], [7.525, 2.048, 11.833], [0.127, 3.354, 7.858], [1.742, 4.53, 11.191], [7.943, 5.652, 6.276], [7.91, 9.407, 5.456], [9.221, 10.492, 11.926], [6.96, 10.434, 7.635], [10.431, 9.266, 9.89], [5.672, 6.67, 7.919], [6.789, 10.482, 6.014], [5.194, 10.15, 5.774], [1.862, 0.275, 9.319], [2.425, 8.583, 10.662], [5.534, 3.272, 6.681], [9.538, 0.17, 15.107], [0.074, 8.82, 5.979], [6.182, 8.06, 8.615], [6.534, 6.389, 6.588], [7.602, 4.289, 5.403], [2.514, 9.981, 6.072], [3.943, 3.288, 6.325], [4.27, 10.359, 10.411], [9.007, 8.393, 6.181], [3.394, 9.578, 11.566], [3.984, 0.674, 7.93], [2.973, 6.073, 6.493], [8.116, 2.613, 7.306], [3.692, 1.853, 5.57], [0.597, 0.15, 14.802], [1.497, 4.346, 9.607], [9.042, 3.619, 8.154], [3.614, 4.779, 5.671], [7.008, 1.477, 5.37], [0.876, 5.841, 11.622], [8.846, 6.849, 5.628], [6.747, 4.546, 11.5], [6.892, 3.329, 13.962], [8.65, 8.45, 7.78], [5.913, 5.393, 8.887], [3.394, 0.798, 9.414], [9.327, 0.867, 16.571], [6.492, 3.2, 12.448], [4.239, 3.229, 10.869], [6.672, 4.302, 9.869], [5.038, 9.269, 14.849], [3.407, 4.594, 11.231], [7.038, 2.917, 6.14], [7.867, 9.341, 10.1], [1.665, 5.462, 7.244], [4.922, 2.754, 12.274], [0.668, 5.806, 22.382], [6.945, 2.27, 18.585], [2.98, 4.089, 18.294], [8.308, 7.547, 20.373], [5.587, 0.552, 20.568], [6.825, 7.855, 13.432], [8.352, 2.295, 22.328], [9.458, 5.797, 18.769], [0.662, 2.306, 22.387], [5.453, 2.222, 17.182], [3.037, 7.537, 18.314], [8.243, 7.421, 14.782], [0.138, 2.462, 16.935], [0.66, 9.308, 22.388], [7.06, 4.046, 21.955], [5.786, 5.882, 16.338], [7.385, 5.655, 15.153], [4.286, 5.81, 14.851], [6.661, 0.616, 16.694], [4.219, 5.66, 18.612], [8.308, 4.044, 20.37], [8.352, 9.292, 22.334], [5.587, 4.052, 20.565], [1.81, 7.557, 21.959], [0.337, 0.554, 20.571], [2.823, 0.271, 18.279], [3.058, 7.563, 20.372], [2.514, 0.097, 12.428], [3.875, 3.58, 16.532], [8.308, 0.543, 20.375], [5.587, 7.555, 20.567], [9.485, 2.386, 18.664], [5.51, 9.39, 16.913], [0.335, 7.556, 20.572], [4.472, 2.302, 20.854], [7.058, 7.547, 21.958], [6.854, 7.796, 16.361], [6.982, 5.958, 18.169], [1.808, 0.556, 21.962], [8.357, 5.791, 22.328], [9.723, 2.301, 20.857], [6.925, 9.291, 18.392], [5.911, 2.3, 22.382], [3.103, 9.308, 22.333], [1.379, 4.096, 17.03], [1.646, 1.799, 17.968], [0.265, 5.845, 17.144], [8.188, 7.654, 18.204], [7.929, 4.128, 18.284], [8.723, 9.349, 14.854], [9.41, 7.242, 16.577], [8.105, 0.497, 18.269], [3.058, 4.054, 20.369], [3.108, 5.807, 22.323], [3.106, 2.31, 22.331], [9.725, 5.8, 20.856], [1.392, 7.743, 13.315], [1.671, 6.269, 15.696], [4.291, 7.61, 16.747], [9.721, 9.303, 20.86], [7.057, 0.547, 21.96], [4.306, 9.262, 18.764], [5.914, 5.8, 22.379], [4.475, 5.803, 20.851], [1.688, 6.061, 18.502], [0.337, 4.051, 20.571], [4.188, 2.386, 18.776], [1.924, 9.093, 17.782], [1.813, 4.054, 21.957], [4.471, 9.304, 20.858], [5.91, 9.3, 22.386], [3.058, 0.561, 20.376], [9.379, 9.348, 18.738], [8.829, 4.091, 14.486], [0.851, 1.326, 13.008], [3.122, 7.712, 14.674], [0.466, 2.922, 14.882], [2.506, 4.353, 14.98], [6.429, 3.953, 16.824], [4.134, 0.526, 16.83], [6.629, 10.405, 12.97], [9.32, 4.173, 16.694]]}, "run_times": ["melt and quench of 2 cells with the learned potential PET-MAD, 64 runs (154 atoms): 1,945 to 4,539 s each on 4 vCPUs (AMD EPYC, Intel Xeon).", "r²SCAN relaxation in VASP, 128 runs (154 atoms): 628 to 22,147 s each on 16 vCPUs (AMD EPYC, Intel Xeon).", "HSE06 single point in VASP, 4 runs (154 atoms): 990 to 1,889 s each on 16 vCPUs (AMD EPYC)."]}